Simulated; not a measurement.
{"formula": "C11H12CoN2O4", "space_group": "P-1", "property": "magnetic ground state among collinear orders", "method": {"name": "r²SCAN+rVV10", "program": "dft", "known_error": "On insulators without a U in our tests, it told rightly whether a magnet has a net moment or is an antiferromagnet in 124 of 135, missed measured ordered moments by 0.4 μB on average, and gave an order to 9 of 22 that really have none. Its competing phases and elements may have used one too. Put on one zero, their energies agreed within 0.13 meV per atom in nine of ten, but about one magnetic run in fifty ended in another state."}, "notes": ["The moments are spins alone, and a site's is that within a sphere whose radius is about 0.4 of its atom's shortest bond.", "Without a U, the gap in r²SCAN+rVV10 of a compound with moments on an open d shell can be several times too narrow."], "caution": "Some of these results are doubtful; see the notes after them.", "values": {"magnetic_order": "antiferromagnetic", "kind_of_order_is_decided_in_this_method": true, "net_moment_μB_per_formula_unit": 0.0, "site_moments_μB": {"Co": [2.5, -2.5]}, "list_of_orders": [{"order": "spins opposed in all of the Co–Co pairs at 3.42 Å, all at 4.37 Å, all at 7.05 Å and none at 8.98 Å", "energy_meV_per_magnetic_atom": -2.8}, {"order": "the ground state's order (spins opposed in all of the Co–Co pairs at 3.42 Å, all at 4.37 Å, all at 7.05 Å and all at 8.98 Å)", "energy_meV_per_magnetic_atom": -2.8}, {"order": "spins opposed in all of the Co–Co pairs at 3.42 Å, all at 4.37 Å, none at 7.05 Å and none at 8.98 Å", "energy_meV_per_magnetic_atom": -2.7}, {"order": "spins opposed in all of the Co–Co pairs at 3.42 Å, all at 4.37 Å, none at 7.05 Å and all at 8.98 Å", "energy_meV_per_magnetic_atom": -2.7}, {"order": "parallel spins", "energy_meV_per_magnetic_atom": 0}]}, "structure": {"cell": {"a": 7.169, "b": 7.777, "c": 9.706, "alpha": 86.28, "beta": 83.49, "gamma": 85.52}, "sites": [["N", "2i", 0.2248, 0.0993, 0.4401], ["N", "2i", 0.2319, 0.8274, 0.5146], ["H", "2i", 0.0307, 0.2269, 0.8816], ["H", "2i", 0.0717, 0.6377, -0.0102], ["H", "2i", 0.1277, 0.9087, 0.3211], ["H", "2i", 0.1577, 0.9214, 0.909], ["H", "2i", 0.1964, 0.2081, 0.3798], ["H", "2i", 0.2231, 0.9691, 0.0709], ["H", "2i", 0.3306, 0.2053, 0.6116], ["H", "2i", 0.3431, 0.8598, 0.7059], ["H", "2i", 0.3546, 0.3616, 0.9475], ["H", "2i", 0.4171, 0.6871, 0.8896], ["H", "2i", 0.4311, 0.1752, 0.8614], ["H", "2i", 0.5083, 0.8886, 0.9003], ["Co", "2i", 0.2005, 0.5748, 0.5468], ["C", "2i", 0.079, 0.5131, 0.277], ["C", "2i", 0.1057, 0.7215, 0.0689], ["C", "2i", 0.1895, 0.9392, 0.4117], ["C", "2i", 0.2059, 0.615, 0.1765], ["C", "2i", 0.2226, 0.8652, -0.0003], ["C", "2i", 0.292, 0.0918, 0.5671], ["C", "2i", 0.2961, 0.922, 0.6124], ["C", "2i", 0.3911, 0.6177, 0.1869], ["C", "2i", 0.4233, 0.7919, 0.9586], ["C", "2i", 0.4763, 0.5181, 0.3025], ["C", "2i", 0.4813, 0.2799, 0.9151], ["O", "2i", 0.0009, 0.4063, 0.6173], ["O", "2i", 0.0403, 0.3648, 0.2556], ["O", "2i", 0.346, 0.4906, 0.7041], ["O", "2i", 0.3734, 0.445, 0.4011]], "relaxed_in": "r²SCAN+rVV10", "starting_structure": "a measured one from the Crystallography Open Database"}, "ground_state": {"method": "r²SCAN+rVV10", "program": "dft", "energy_above_hull_meV_per_atom": 166}, "notes_on_the_results": {"notes": ["By their coarse meshes of k-points, the list's energies can be several meV off.", "Its volume ends 6% smaller than in the measured structure from which it began. The calculation leaves out thermal and zero-point expansion.", "Spins are opposed in all of the Co–Co pairs at 3.42 Å and in all at 4.37 Å. The spins form alternating (101) layers, 3.1 Å apart.", "This is the lowest state found from 17 collinear starts. The list's distances and energies, per Co, are from rougher runs with fewer k-points, on the structure relaxed from parallel spins. With the two compared states relaxed and with the full k-points, this state lies 2.8 meV per Co below parallel spins. The list leaves out further states, from −2.0 up."]}}